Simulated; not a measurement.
{"formula": "Os2AsP3", "space_group": "Pm", "property": "relaxed structure and formation energy", "method": {"name": "r²SCAN", "program": "our DFT code", "known_error": "On compounds other than oxides and halides in our tests, it missed measured formation enthalpies by 0.06 eV per atom and volumes by 1.6% on average. Its competing phases and elements may have used any of our builds. Put on one zero, their energies agreed within 0.13 meV per atom in nine of ten, but about one magnetic run in fifty ended in another state."}, "notes": ["A learned potential took the relaxation's first steps, and DFT finished it. No distortion of lower symmetry was looked for, except any that an order of spins or orbitals brings, so the crystal may be unstable against one.", "The values with spin–orbit coupling rest on a further run, with no atom moved. All the others leave it out. In our tests on six compounds, our DFT code and VASP differed by 0.01 eV per atom on average in the coupling's effect on the formation energy.", "The hull is built from a list of measured and predicted phases of these elements, in the same method. Most of those were relaxed by a learned potential and then loosely by DFT, which in a few left the potential's cell as it was.", "In our tests the cohesive energies of 22 transition metals missed by 0.4 eV per atom on average, and a compound carries its elements' errors in proportion.", "A label such as Os1 counts that element's sites, in the structure's order.", "Our list of phases has no other structure of this formula, so none was compared.", "With spin–orbit coupling a gap in r²SCAN is usually too narrow, so it needn't be nearer the real one than the gap without."], "values": {"formation_energy_eV_per_atom": -0.512, "energy_above_hull_meV_per_atom": 13, "cohesive_energy_eV_per_atom": 5.39, "band_gap_eV": 0.82, "gap_is_direct": false, "least_direct_gap_eV": 1.17, "density_g_per_cm3": 9.89, "volume_Å3_per_atom": 15.34, "magnetic_order": "none", "formation_energy_with_spin_orbit_eV_per_atom": -0.497, "band_gap_with_spin_orbit_eV": 0.71, "least_direct_gap_with_spin_orbit_eV": 1.07, "dimensions_of_bonding": 3, "is_polar": true, "nearest_neighbours_Å": {"P–P": 2.3, "As–P": 2.32, "Os–P": 2.32}, "neighbours": {"Os1": "5 P (1 at 2.32 and 4 at 2.40 Å), 1 As at 2.45 Å and 2 Os at 2.97 Å [OsP₅As octahedron, angles 76 to 104°]", "Os2": "4 P (2 at 2.35, 1 at 2.37 and 1 at 2.39 Å), 2 As at 2.48 Å and 2 Os at 2.97 Å [OsP₄As₂ octahedron, angles 73 to 104°]", "As": "1 P at 2.32 Å and 3 Os (1 at 2.45 and 2 at 2.48 Å)", "P1": "1 As at 2.32 Å and 3 Os (1 at 2.32 and 2 at 2.35 Å)", "P2": "1 P at 2.30 Å and 3 Os (1 at 2.39 and 2 at 2.40 Å)", "P3": "1 P at 2.30 Å and 3 Os (1 at 2.37 and 2 at 2.40 Å)"}, "lowest_mixture_of_other_formulas": [{"formula": "OsP2", "space_group": "Pnnm", "share_of_atoms": 0.75, "formation_energy_eV_per_atom": -0.607, "structure_is_from": "the Materials Project"}, {"formula": "OsAs2", "space_group": "Pnnm", "share_of_atoms": 0.25, "formation_energy_eV_per_atom": -0.282, "structure_is_from": "the Materials Project"}], "energy_above_that_mixture_meV_per_atom": 13}, "structure": {"cell": {"a": 5.183, "b": 2.967, "c": 5.987, "beta": 90.88}, "sites": [["Os", "1a", 0, 0, 0], ["Os", "1b", 0.484, 0.5, 0.5133], ["As", "1a", 0.8343, 0, 0.3805], ["P", "1a", 0.1685, 0, 0.6429], ["P", "1b", 0.3313, 0.5, 0.1354], ["P", "1b", 0.6594, 0.5, 0.8814]], "relaxed_in": "r²SCAN", "before_relaxation": {"source": "a calculated one from the Open Quantum Materials Database", "space_group": "Pm", "cell": {"a": 5.211, "b": 2.969, "c": 6.012, "beta": 90.99}, "sites": [["Os", "1a", 0, 0, 0], ["Os", "1b", 0.4828, 0.5, 0.5142], ["As", "1a", 0.8343, 0, 0.3798], ["P", "1a", 0.1683, 0, 0.6448], ["P", "1b", 0.3319, 0.5, 0.1367], ["P", "1b", 0.6586, 0.5, 0.8814]]}}, "notes_on_the_results": {"notes": ["Through its 5 P, Os1 shares edges with 2 Os, and corners with 6 Os (Os–P–Os 123 to 125°). Through its 4 P, Os2 shares corners with 8 Os (Os–P–Os 78 to 125°). That count leaves out As.", "The formation energy is relative to hcp Os, black As (not its usual form) and black P (measured enthalpies usually start from red P or else from white P, which lies higher).", "No moments survive from a start with parallel spins.", "The band gap is indirect, from a point near k = (0, 0.17, 0.48) to a point near k = (0, 0.18, 0). The least direct gap lies at a point near k = (0.05, 0.2, −0.25). Here k is in the reciprocal axes of the conventional cell.", "At its size, the gap in r²SCAN is typically 20 to 40% too narrow, by our tests, and can be under half the real one."]}, "run_times": {"relaxation_and_ground_state": ["The learned potential PET-MAD, first guess at the structure, which DFT may not use (6 atoms): 17 s on 4 vCPUs (Intel Xeon).", "Our DFT code, r²SCAN single point, 4 runs (6 atoms): from 10 s (96 k-points, spin-polarised) to 27 s (400 k-points) on 4 vCPUs (Intel Xeon), summing to 73 s.", "Our DFT code, r²SCAN relaxation (6 atoms, 192 k-points, 7 steps): 38 s on 4 vCPUs (Intel Xeon).", "Our DFT code, r²SCAN single point with band energies (6 atoms, 240 k-points, bands at 360 k-points): 9 s on 16 vCPUs (Intel Xeon).", "Our DFT code, r²SCAN single point with band energies, 2 runs (6 atoms, 240 k-points): 15 s (bands at 53 k-points) and 15 s (bands at 45 k-points) on 4 vCPUs (Intel Xeon).", "Our DFT code, r²SCAN+SOC single point with band energies, 2 runs (6 atoms, 140 k-points): 8 s (with a search for the band edges over many further k-points) and 12 s (bands at 17 k-points) on 16 vCPUs (Intel Xeon).", "Together these used 18 vCPU-minutes."]}}